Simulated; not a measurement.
{"material": "amorphous Al₇₅Si₁₆Y₉ oxynitride with 39% N", "nominal_atomic_percent": {"Al": 32.3, "N": 22.21, "O": 34.73, "Si": 6.89, "Y": 3.88}, "how_its_cells_were_made": "The learned potential PET-MAD-S 1.6 cooled 6 melts of about 101 atoms (starting temperature 3400 to 4100 K) at 75 to 90 K/ps, with its pressure corrected to DFT's, to 45% of their starting temperature, and then to 300 K in a few ps. VASP, in r²SCAN+rVV10 without spin, then relaxed each glass's atoms and volume at 0 K. Springs kept the hot anions from pairing. So fast a quench leaves more disorder than a real glass has, and the composition may really crystallise or unmix.", "cell": "Number 5 of 6. One cell's values scatter about the glass's.", "atoms_in_the_cell": {"Al": 32, "N": 22, "O": 35, "Si": 7, "Y": 4}, "structure": {"method": "A learned potential's quench, last relaxed in r²SCAN+rVV10 by our DFT code.", "cubic_cell_side_angstrom": 10.424, "positions_angstrom": {"Al": [[0.15, 7.56, 7.6], [3.76, 1.55, 9.86], [6.08, 3.28, 0.07], [9.22, 10.09, 7.66], [10.4, 3.28, 1.55], [8.12, 7.55, 2.35], [4.64, 5.02, 4.9], [2.66, 1.07, 7.0], [3.62, 4.71, 9.13], [3.75, 2.26, 4.71], [7.13, 10.16, 1.0], [1.52, 2.71, 9.25], [5.57, 5.91, 7.49], [9.37, 4.34, 5.97], [3.82, 9.19, 0.94], [4.73, 9.56, 4.97], [7.02, 10.07, 3.89], [5.5, 6.49, 10.4], [1.91, 0.61, 1.68], [7.63, 8.33, 9.7], [4.83, 1.34, 2.37], [2.37, 6.09, 4.37], [8.17, 2.7, 8.3], [9.59, 9.08, 4.85], [0.88, 5.39, 9.51], [9.62, 1.07, 10.34], [8.2, 5.08, 3.13], [5.39, 2.81, 6.95], [8.25, 5.41, 8.8], [9.7, 9.77, 1.79], [8.15, 1.61, 5.58], [1.47, 9.86, 9.44]], "N": [[3.7, 0.69, 1.01], [8.69, 1.02, 8.8], [0.57, 10.36, 0.55], [2.23, 1.08, 8.77], [2.02, 7.52, 7.48], [4.01, 5.82, 3.37], [0.29, 9.65, 3.41], [2.95, 8.83, 9.8], [8.79, 3.5, 2.4], [4.63, 6.76, 8.77], [7.06, 2.16, 6.94], [0.76, 4.86, 0.87], [8.56, 0.89, 1.46], [8.15, 8.69, 3.81], [2.2, 2.51, 5.84], [9.3, 0.16, 5.89], [8.38, 8.72, 0.93], [9.41, 6.34, 2.61], [2.07, 7.86, 4.67], [6.22, 2.45, 1.69], [1.8, 4.2, 8.2], [6.75, 6.32, 2.79]], "O": [[6.03, 10.26, 2.38], [5.12, 8.28, 3.85], [1.4, 7.36, 2.08], [5.04, 3.36, 5.27], [4.02, 8.93, 6.41], [4.84, 4.27, 7.83], [2.49, 6.11, 9.77], [7.23, 6.6, 9.97], [1.85, 10.16, 6.11], [8.21, 5.14, 4.93], [6.26, 9.57, 9.99], [0.07, 2.61, 10.27], [3.73, 2.75, 3.01], [6.35, 9.96, 5.55], [1.4, 5.1, 3.29], [0.16, 9.2, 8.38], [9.69, 7.77, 6.09], [5.38, 2.02, 9.34], [7.55, 1.4, 3.89], [4.81, 7.58, 1.29], [4.95, 4.77, 0.18], [9.49, 2.74, 5.31], [2.7, 9.45, 2.4], [9.95, 6.34, 8.83], [4.24, 0.64, 4.15], [1.08, 2.06, 2.41], [7.3, 6.05, 7.48], [3.02, 3.21, 10.2], [3.01, 5.08, 5.71], [9.09, 4.11, 7.72], [0.57, 4.94, 5.9], [5.45, 6.23, 5.8], [4.41, 1.31, 6.92], [7.5, 3.85, 9.57], [7.89, 8.89, 8.03]], "Si": [[7.76, 2.17, 2.34], [1.58, 8.56, 3.2], [0.5, 5.97, 2.16], [1.84, 4.13, 6.47], [5.19, 6.97, 2.89], [2.45, 8.57, 6.19], [3.07, 7.45, 8.87]], "Y": [[3.05, 4.35, 1.82], [6.26, 0.14, 7.88], [0.55, 1.34, 4.66], [7.46, 7.13, 5.46]]}}, "density": {"method": "The volume that VASP's r²SCAN+rVV10 gave after the learned potential's quench.", "known_error": "It was 4% from the measured density (root mean square) in 45 oxide glasses and dense films.", "g_per_cm3": 3.35}, "thermal_conductivity": {"method": "Calculated by the harmonic theory of Allen and Feldman, in r²SCAN+rVV10 without spin, by our plane-wave PAW DFT code. That relaxed the cell's atoms again at its volume, to 0.003 eV/Å, and found its force constants by perturbation theory, at 500 eV and Γ. They were interpolated to 4×4×4 wavevectors, with the long-ranged forces of the Born charges. A mode's diffusivity sums its couplings to the others by the heat flux, and we gave that sum's delta function a Gaussian's standard deviation of 1.6 meV, which is four spacings of the lower half of the modes. The modes have Bose–Einstein statistics, and the structure is frozen at every temperature. Anharmonicity, the long free paths of sound waves, any electrons' heat and a film's interfaces are left out.", "known_error": "It usually reads low, and it failed its check on films. For about 55 bulk oxide glasses at room temperature, it gave a median 0.8 of the measured value, and 0.65 to 1.1 for eight in ten. About a quarter of those were measured as diffusivities, which we multiplied by our own heat capacities. For 19 oxide and nitride films the median was 0.8 too, but that range was 0.5 to 1.6, and it predicted the changes between one laboratory's films no better than assuming none. In–Zn and In–Ga–Zn oxides read 0.45 to 0.75, and no oxide of Hf or Zr could be checked. Other temperatures are nearly unchecked, and the cold values can be much lower still, as Si₃N₄'s was at 100 K.", "at_300_k_w_per_m_k": 1.3, "along_x_y_and_z_at_300_k_w_per_m_k": [1.23, 1.34, 1.34], "by_temperature_w_per_m_k": {"100 K": 0.504, "150 K": 0.798, "200 K": 1.02, "250 K": 1.18, "300 K": 1.3, "400 K": 1.46, "500 K": 1.55, "600 K": 1.6}}, "dielectric_response": {"method": "Perturbation theory in r²SCAN+rVV10 by our DFT code, on a shifted 2×2×2 mesh, with the ions' part from the harmonic modes at Γ. One soft mode can dominate that part in a cell.", "known_error": "These weren't themselves checked against measurements. In 356 oxide cells both constants were a median 2% above those of a method in VASP, whose static constant erred by about 25% against measured oxides. That one was 1.6 to 1.8 times too high for five of nine films with much La or Zr, and only 0.4 to 0.6 of the four highest measured constants, those of Nb₂O₅, SrTa₂O₆, LaLuO₃ and a bismuth borate.", "electronic_dielectric_constant": 3.46, "static_dielectric_constant": 10.4, "mean_born_charges_e": {"Al": 2.68, "N": -2.33, "O": -2.03, "Si": 3.11, "Y": 3.65}}, "run_times": ["r²SCAN+rVV10 relaxation, perturbation theory with a field and Allen–Feldman sums in our DFT code (100 atoms): 373 s on 16 vCPUs (AMD EPYC)."]}